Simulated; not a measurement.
{"formula": "Ni2InTe", "space_group": "Pbcm", "property": "relaxed structure and formation energy", "method": {"name": "r²SCAN", "program": "dft", "known_error": "On compounds other than oxides and halides in our tests, it missed measured formation enthalpies by 0.06 eV per atom and volumes by 1.6% on average. Its competing phases and elements may have used any of our builds. Put on one zero, their energies agreed within 0.13 meV per atom in nine of ten, but about one magnetic run in fifty ended in another state."}, "notes": ["A learned potential took the relaxation's first steps, and DFT finished it. No distortion of lower symmetry was looked for, except any that an order of spins or orbitals brings, so the crystal may be unstable against one.", "The values with spin–orbit coupling rest on a further run, with no atom moved. All the others leave it out.", "The hull is built from a list of measured and predicted phases of these elements, in the same method. Most of those were relaxed by a learned potential and then loosely by DFT, which in a few left the potential's cell as it was.", "In our tests the cohesive energies of 22 transition metals missed by 0.4 eV per atom on average, and a compound carries its elements' errors in proportion.", "The states at the Fermi level are averaged over about 0.1 eV.", "A label such as Ni1 counts that element's sites, in the structure's order.", "Our list of phases has no other structure of this formula, so none was compared."], "values": {"formation_energy_eV_per_atom": -0.184, "energy_above_hull_meV_per_atom": 56, "cohesive_energy_eV_per_atom": 3.68, "band_gap_eV": 0.0, "states_at_fermi_level_per_eV_per_atom": 0.6, "unenhanced_sommerfeld_coefficient_mJ_per_K2_per_mol_of_atoms": 1.43, "density_g_per_cm3": 8.58, "volume_Å3_per_atom": 17.42, "magnetic_order": "none", "formation_energy_with_spin_orbit_eV_per_atom": -0.179, "band_gap_with_spin_orbit_eV": 0.0, "states_at_fermi_level_with_spin_orbit_per_eV_per_atom": 0.6, "dimensions_of_bonding": 3, "is_polar": false, "nearest_neighbours_Å": {"Ni–Te": 2.53, "Ni–In": 2.63}, "neighbours": {"Ni1": "4 Te (2 at 2.55 and 2 at 2.64 Å), 2 Ni at 2.56 Å and 2 In at 2.74 Å", "Ni2": "2 Te at 2.53 Å, 2 Ni at 2.56 Å and 4 In (2 at 2.63 and 2 at 2.68 Å)", "In": "6 Ni (2 at 2.63, 2 at 2.68 and 2 at 2.74 Å) and 2 In at 3.32 Å", "Te": "6 Ni (2 at 2.53, 2 at 2.55 and 2 at 2.64 Å)"}, "lowest_mixture_of_other_formulas": [{"formula": "InTe", "space_group": "P6_3/mmc", "share_of_atoms": 0.5, "formation_energy_eV_per_atom": -0.48, "structure_is_by_analogy": true}, {"formula": "Ni", "share_of_atoms": 0.5}], "energy_above_that_mixture_meV_per_atom": 56}, "structure": {"cell": {"a": 7.994, "b": 6.809, "c": 5.12}, "sites": [["Ni", "4c", 0.1104, 0.25, 0], ["Ni", "4c", 0.6369, 0.25, 0], ["In", "4d", 0.3824, 0.0944, 0.25], ["Te", "4d", 0.1358, 0.5727, 0.25]], "relaxed_in": "r²SCAN", "before_relaxation": {"source": "a calculated one from the Alexandria database", "space_group": "Pbcm", "cell": {"a": 8.06, "b": 6.886, "c": 5.163}, "sites": [["Ni", "4c", 0.1101, 0.25, 0], ["Ni", "4c", 0.6372, 0.25, 0], ["In", "4d", 0.3818, 0.0942, 0.25], ["Te", "4d", 0.1347, 0.5733, 0.25]]}}, "notes_on_the_results": {"notes": ["Through its 4 Te, Ni1 shares edges with 5 Ni, and corners with 10 Ni (Ni–Te–Ni 102 to 136°). Through its 2 Te, Ni2 shares an edge with 1 Ni, and corners with 8 Ni (Ni–Te–Ni 61 to 136°). That count leaves out In.", "The formation energy is relative to ferromagnetic fcc Ni, tetragonal In and trigonal Te.", "The relaxed crystal is itself among the listed phases, one from Alexandria.", "No lower state came from starting with parallel or opposed spins."]}, "run_times": {"relaxation_and_ground_state": ["The learned potential PET-OMat, first guess at the structure, which DFT may not use (16 atoms): 11 s on 4 vCPUs (Intel Xeon).", "r²SCAN single point, 3 runs (16 atoms): from 17 s (120 k-points, light settings) to 19 s (128 k-points, light settings) on 4 vCPUs, summing to 54 s.", "r²SCAN single point, 9 runs: from 10 s (16 atoms, 120 k-points, spin-polarised, light settings) to 74 s (32 atoms, 64 k-points, spin-polarised, light settings) on 16 vCPUs (AMD EPYC), summing to 3.4 min.", "r²SCAN relaxation, 2 runs (16 atoms): 12 s (144 k-points, 5 steps) and 39 s (320 k-points, 4 steps) on 16 vCPUs (AMD EPYC).", "r²SCAN single point with band energies (16 atoms, 180 k-points, bands at 170 k-points): 22 s on 16 vCPUs (AMD EPYC).", "r²SCAN single point with density of states (16 atoms, 90 k-points, 720-point k-mesh for the density of states): 15 s on 16 vCPUs (AMD EPYC).", "r²SCAN+SOC single point with density of states (16 atoms, 90 k-points, 720-point k-mesh for the density of states): 55 s on 16 vCPUs (AMD EPYC).", "Together these used 96 vCPU-minutes."]}}